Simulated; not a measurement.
{"material": "amorphous SiO₂/largely crystalline HfO₂ with an oxide layer of 75% Yb and 25% Be", "family": "dipole layers between amorphous silica and largely crystalline hafnia", "design": {"dopant": "Be", "codopant": "Yb", "share": 75}, "added_cations_1e14_per_cm2": {"Be": 1.81, "Yb": 5.44}, "method": "Learned potentials made this structure. NEP89 quenched the two films, and PET-MAD relaxed them, and then, with every mass set to 25 u, melted the middle of the stack at 5000 K, held it at 3200 K for 4.5 ps, cooled it to 1400 K in 9 ps and then to 100 K, and relaxed it. r²SCAN in VASP at 420 eV (PAW, Γ point, dipole correction) then relaxed it for up to 12 steps, towards 0.12 eV/Å. Atoms tagged 0 stayed where the potentials put them, and those tagged 2 moved as one body. A threshold shift is the vacuum step of a blank, which is the same stack with a layer of HfO₂, less this stack's. The learned potential is poor for open 4f shells, so it melted Lu in place of Yb, and only the DFT relaxation tells the two apart. There Yb is trivalent, with its 4f electrons held in the core, so their levels are left out of the gap. Our DFT code has no PAW file of Eu, Gd or Yb with 4f in the core, so VASP calculated these cells. The undoped ones are our DFT code's.", "check_against_measurements": "This method missed its check: for six elements, differences between mean shifts were 0.32 V off, where 0.25 was allowed and predicting no change gives 0.44. That supports a large change's direction, and not its size. The other quantities are unchecked. No measured shift was compared for Be. No measured shift was compared for Yb.", "limits": "There is no silicon channel, gate metal or fixed charge, and the layer was put at the interface by hand. The potentials have no explicit long-range electrostatics. PET-MAD's energies favour large dipoles more than r²SCAN's do, so it probably exaggerates differences between layers. The slab's free faces can set its gap. The melt's height is fixed by an assumed volume for each oxide, which the added thickness mostly repeats.", "note": "This is one small glass. Its step scatters from glass to glass by 0.6 to 1.2 V, depending on the layer, so only the mean of many is a prediction. A state's shares are of its weight inside VASP's PAW spheres, and another division would give other shares.", "zero_of_the_shifts": "The blank only adds HfO₂ to HfO₂, which should shift nothing, yet its vacuum step lies 0.26 ± 0.05 V from that of the stack with no layer, for an unknown cause. So the zero of these shifts is unsure by about that much, and those from the blank were mostly more negative than the measured ones.", "threshold_shift_of_all_cells_V": {"mean": -0.31, "standard_error": 0.082, "cells": 125, "mean_from_the_stack_with_no_layer": -0.051}, "r2SCAN": {"vacuum_step_hafnia_less_silica_eV": -1.995, "slab_gap_eV": 3.806, "highest_filled_state_shares": {"O": 0.92, "Si": 0.01, "Hf": 0.0, "Be": 0.0, "Yb": 0.07}, "lowest_empty_state_shares": {"O": 0.15, "Si": 0.0, "Hf": 0.85, "Be": 0.0, "Yb": 0.0}, "threshold_shift_V": 0.173, "largest_force_left_eV_per_angstrom": 0.252, "dopants": {"Be": {"effective_coordination_number": 2.95, "oxygen_bond_angstrom": 1.552, "share_of_its_oxygens_on_Si": 0.33, "share_of_its_oxygens_on_Hf": 0.5}, "Yb": {"effective_coordination_number": 4.97, "oxygen_bond_angstrom": 2.194, "share_of_its_oxygens_on_Si": 0.79, "share_of_its_oxygens_on_Hf": 0.21}}, "Si_O_Si_bridges": 38, "oxygens_on_one_Si": 20, "O_O_bonds": 0}, "structure_from_the_learned_potentials": {"cell_angstrom": [10.5, 10.5, 29.0], "elements": "O O Si O O O O O O Si Si Si Si O O Si O Si O O O Si Si O O Si O O Si O O O O Si O Si Si O O Si O O O O O O O O Si O O O Si O O O O Si Si Si Si O Si Si O O O O O Si O O Hf O O Hf O Hf Hf O O O Hf Hf O O Hf O Hf O Hf O O O Hf O Hf O O O O O Hf O O O O O O O O O O O O O O O O Hf O O Hf Hf O O O Hf O O Hf Hf O O O Hf O O Hf Hf O Hf Hf Hf O Be Yb O Yb O O O O O Be Yb O Yb Yb Yb O O O", "tags": "1100100101001000111011101110101010011110011010010110010101100001001110102121212121212111222222121111122122221112111121111112112222112222122121221111111111111111111", "positions_angstrom": [[1.683, 4.136, 15.529], [4.238, 8.414, 9.991], [0.344, 5.976, 6.303], [9.718, 9.804, 5.491], [3.832, 3.989, 10.569], [4.152, 6.838, 7.989], [7.251, 0.693, 5.375], [8.181, 5.075, 11.802], [0.529, 8.757, 7.61], [6.294, 1.031, 10.972], [0.458, 9.596, 8.982], [3.5, 6.407, 6.562], [6.163, 7.516, 14.148], [6.832, 5.11, 6.853], [0.654, 3.058, 8.034], [5.507, 4.121, 6.721], [6.689, 10.452, 9.835], [9.175, 8.257, 10.93], [7.984, 5.605, 9.209], [6.113, 8.684, 7.995], [3.212, 9.051, 12.225], [5.216, 3.854, 9.844], [7.434, 5.903, 10.687], [4.323, 5.068, 6.106], [10.288, 7.068, 10.754], [2.842, 8.373, 10.815], [5.498, 6.533, 13.101], [5.189, 3.599, 8.229], [0.365, 2.105, 9.338], [5.562, 2.706, 5.849], [5.889, 5.275, 10.522], [8.28, 10.356, 7.579], [7.587, 1.073, 11.93], [6.818, 10.139, 8.262], [4.544, 0.043, 5.459], [1.443, 7.774, 16.134], [1.36, 3.237, 11.736], [5.021, 0.428, 11.819], [9.541, 9.273, 9.73], [5.759, 1.071, 6.012], [3.595, 9.379, 7.61], [5.578, 9.052, 13.619], [6.107, 2.578, 10.473], [9.48, 6.137, 7.232], [0.068, 2.812, 12.658], [8.721, 3.647, 7.583], [3.735, 7.748, 5.6], [1.663, 9.096, 9.997], [0.486, 8.895, 5.976], [1.533, 2.234, 10.478], [7.693, 7.534, 10.861], [1.92, 6.02, 6.78], [4.563, 8.34, 8.414], [9.471, 2.384, 10.048], [1.916, 9.595, 5.531], [5.918, 7.222, 15.737], [0.292, 7.362, 5.406], [4.363, 9.935, 12.944], [7.362, 1.971, 14.976], [8.717, 0.44, 6.107], [3.476, 9.358, 5.981], [0.119, 4.393, 5.824], [10.071, 3.192, 6.818], [0.867, 6.227, 11.599], [9.642, 1.796, 6.106], [0.574, 0.648, 8.606], [4.806, 0.272, 17.865], [9.91, 3.274, 19.573], [1.473, 1.206, 14.875], [8.234, 5.179, 7.72], [9.319, 9.048, 12.348], [5.866, 0.78, 7.609], [6.59, 5.923, 22.098], [10.153, 3.044, 16.762], [4.841, 7.036, 21.807], [6.56, 6.854, 17.578], [6.589, 4.55, 23.57], [4.961, 4.499, 19.462], [1.343, 3.259, 23.198], [5.778, 8.104, 18.8], [3.092, 4.55, 23.569], [6.607, 0.195, 19.89], [8.342, 8.51, 23.194], [3.166, 1.569, 18.03], [1.344, 9.765, 21.611], [3.05, 0.481, 19.937], [8.486, 9.722, 19.423], [6.915, 2.362, 16.482], [3.09, 5.923, 22.095], [3.091, 9.8, 23.57], [10.091, 0.676, 22.094], [10.091, 4.553, 23.571], [3.092, 2.109, 23.625], [6.592, 7.359, 23.623], [1.229, 4.534, 19.53], [1.343, 4.514, 21.614], [8.339, 4.56, 19.516], [1.372, 0.429, 17.89], [10.139, 8.454, 19.616], [6.589, 5.705, 19.946], [1.225, 8.243, 17.685], [8.34, 4.514, 21.615], [8.342, 3.259, 23.197], [10.062, 5.834, 19.946], [10.091, 2.111, 23.622], [3.09, 7.359, 23.62], [4.841, 1.788, 21.807], [10.091, 7.362, 23.622], [6.149, 1.209, 14.254], [10.409, 7.098, 16.009], [8.304, 5.698, 17.829], [8.34, 9.764, 21.61], [8.631, 0.794, 14.928], [10.158, 0.436, 19.969], [1.727, 2.839, 18.689], [6.944, 3.203, 19.292], [8.341, 7.039, 21.806], [3.106, 5.27, 19.878], [5.015, 5.347, 17.613], [6.439, 1.599, 18.225], [0.788, 5.345, 17.757], [2.705, 6.814, 15.921], [1.436, 9.498, 19.431], [6.591, 0.674, 22.097], [0.589, 6.414, 13.153], [3.655, 2.788, 16.518], [10.09, 9.802, 23.563], [1.342, 8.51, 23.194], [4.841, 9.761, 21.613], [1.343, 1.791, 21.807], [9.956, 7.052, 18.111], [10.326, 1.767, 18.314], [4.842, 4.512, 21.612], [6.592, 2.109, 23.623], [6.592, 9.8, 23.569], [4.842, 8.507, 23.196], [7.757, 7.924, 14.125], [8.341, 1.79, 21.806], [3.091, 0.674, 22.098], [3.478, 4.953, 16.046], [1.341, 7.039, 21.805], [4.673, 9.521, 19.531], [10.09, 5.925, 22.098], [4.842, 3.258, 23.196], [4.617, 2.613, 18.991], [2.025, 10.318, 14.651], [7.576, 10.12, 13.486], [1.322, 8.947, 14.978], [3.32, 2.32, 14.457], [8.451, 0.795, 18.125], [3.059, 8.416, 19.62], [8.256, 8.264, 17.938], [3.511, 0.136, 14.116], [2.432, 6.821, 11.265], [0.672, 4.239, 16.656], [8.597, 3.045, 11.843], [2.624, 3.355, 12.722], [9.914, 7.806, 14.056], [4.036, 5.207, 12.299], [10.249, 2.38, 14.729], [8.174, 3.103, 14.133], [0.972, 4.706, 11.125], [4.239, 4.459, 14.374]]}, "structure_after_r2SCAN": {"cell_angstrom": [10.5, 10.5, 29.0], "elements": "O O Si O O O O O O Si Si Si Si O O Si O Si O O O Si Si O O Si O O Si O O O O Si O Si Si O O Si O O O O O O O O Si O O O Si O O O O Si Si Si Si O Si Si O O O O O Si O O Hf O O Hf O Hf Hf O O O Hf Hf O O Hf O Hf O Hf O O O Hf O Hf O O O O O Hf O O O O O O O O O O O O O O O O Hf O O Hf Hf O O O Hf O O Hf Hf O O O Hf O O Hf Hf O Hf Hf Hf O Be Yb O Yb O O O O O Be Yb O Yb Yb Yb O O O", "tags": "1100100101001000111011101110101010011110011010010110010101100001001110102121212121212111222222121111122122221112111121111112112222112222122121221111111111111111111", "positions_angstrom": [[1.572, 4.171, 15.575], [4.256, 8.425, 9.992], [0.344, 5.976, 6.303], [9.718, 9.804, 5.491], [3.831, 4.016, 10.574], [4.152, 6.838, 7.989], [7.251, 0.693, 5.375], [8.242, 5.023, 11.765], [0.529, 8.757, 7.61], [6.313, 1.022, 10.979], [0.458, 9.596, 8.982], [3.5, 6.407, 6.562], [6.209, 7.507, 14.192], [6.832, 5.11, 6.853], [0.654, 3.058, 8.034], [5.507, 4.121, 6.721], [6.696, 10.448, 9.838], [9.202, 8.238, 10.967], [7.966, 5.641, 9.194], [6.113, 8.684, 7.995], [3.224, 9.046, 12.224], [5.216, 3.846, 9.848], [7.458, 5.884, 10.695], [4.323, 5.068, 6.106], [10.313, 7.038, 10.819], [2.857, 8.381, 10.805], [5.56, 6.482, 13.168], [5.189, 3.599, 8.229], [0.397, 2.105, 9.34], [5.562, 2.706, 5.849], [5.913, 5.246, 10.561], [8.28, 10.356, 7.579], [7.61, 1.07, 11.939], [6.818, 10.139, 8.262], [4.544, 0.043, 5.459], [1.433, 7.816, 16.222], [1.455, 3.182, 11.764], [5.066, 0.403, 11.861], [9.559, 9.241, 9.751], [5.759, 1.071, 6.012], [3.595, 9.379, 7.61], [5.619, 9.021, 13.623], [6.083, 2.56, 10.483], [9.48, 6.137, 7.232], [0.158, 2.755, 12.684], [8.721, 3.647, 7.583], [3.735, 7.748, 5.6], [1.668, 9.102, 10.002], [0.486, 8.895, 5.976], [1.584, 2.223, 10.465], [7.722, 7.509, 10.913], [1.92, 6.02, 6.78], [4.563, 8.34, 8.414], [9.518, 2.397, 10.079], [1.916, 9.595, 5.531], [5.942, 7.277, 15.792], [0.292, 7.362, 5.406], [4.392, 9.89, 12.954], [7.433, 1.997, 15.016], [8.717, 0.44, 6.107], [3.476, 9.358, 5.981], [0.119, 4.393, 5.824], [10.071, 3.192, 6.818], [0.932, 6.226, 11.641], [9.642, 1.796, 6.106], [0.574, 0.648, 8.606], [4.769, 0.366, 17.927], [9.876, 3.357, 19.634], [1.597, 1.235, 14.941], [8.234, 5.179, 7.72], [9.343, 9.046, 12.382], [5.866, 0.78, 7.609], [6.555, 5.983, 22.143], [10.111, 3.058, 16.834], [4.806, 7.097, 21.852], [6.496, 6.9, 17.644], [6.554, 4.61, 23.615], [4.921, 4.574, 19.508], [1.308, 3.32, 23.243], [5.69, 8.173, 18.826], [3.057, 4.611, 23.614], [6.568, 0.274, 19.943], [8.306, 8.57, 23.239], [3.126, 1.647, 18.104], [1.309, 9.825, 21.656], [3.021, 0.568, 19.996], [8.45, 9.794, 19.485], [6.929, 2.363, 16.522], [3.055, 5.983, 22.141], [3.056, 9.86, 23.615], [10.056, 0.737, 22.139], [10.056, 4.613, 23.616], [3.056, 2.17, 23.67], [6.556, 7.42, 23.668], [1.186, 4.61, 19.58], [1.308, 4.574, 21.659], [8.302, 4.637, 19.569], [1.333, 0.508, 17.974], [10.102, 8.54, 19.658], [6.552, 5.778, 19.996], [1.194, 8.302, 17.765], [8.304, 4.575, 21.66], [8.306, 3.319, 23.243], [10.018, 5.916, 20.005], [10.056, 2.171, 23.667], [3.055, 7.419, 23.666], [4.806, 1.848, 21.853], [10.056, 7.422, 23.667], [6.181, 1.282, 14.284], [10.38, 7.177, 16.081], [8.26, 5.775, 17.896], [8.304, 9.824, 21.655], [8.672, 0.806, 14.952], [10.122, 0.504, 20.041], [1.694, 2.926, 18.742], [6.91, 3.301, 19.287], [8.306, 7.099, 21.852], [3.065, 5.332, 19.94], [4.96, 5.396, 17.663], [6.413, 1.671, 18.271], [0.706, 5.395, 17.819], [2.67, 6.813, 16.041], [1.393, 9.57, 19.49], [6.556, 0.734, 22.143], [0.696, 6.454, 13.202], [3.61, 2.826, 16.554], [10.055, 9.863, 23.609], [1.307, 8.57, 23.239], [4.806, 9.821, 21.658], [1.308, 1.851, 21.852], [9.896, 7.134, 18.168], [10.293, 1.838, 18.4], [4.807, 4.572, 21.657], [6.557, 2.17, 23.669], [6.557, 9.861, 23.614], [4.807, 8.567, 23.242], [7.793, 7.938, 14.167], [8.306, 1.85, 21.852], [3.056, 0.734, 22.143], [3.384, 4.935, 16.091], [1.306, 7.1, 21.851], [4.637, 9.604, 19.578], [10.055, 5.985, 22.143], [4.807, 3.318, 23.241], [4.58, 2.698, 19.036], [2.085, 10.325, 14.714], [7.598, 10.133, 13.51], [1.358, 8.976, 15.051], [3.516, 2.256, 14.473], [8.424, 0.863, 18.21], [3.02, 8.518, 19.702], [8.189, 8.324, 18.045], [3.569, 0.068, 14.157], [2.466, 6.826, 11.244], [0.587, 4.293, 16.72], [8.67, 3.0, 11.89], [2.735, 3.223, 12.746], [9.956, 7.806, 14.082], [4.08, 5.187, 12.325], [10.385, 2.431, 14.786], [8.273, 3.122, 14.184], [1.076, 4.687, 11.232], [4.182, 4.477, 14.432]]}, "run_times": ["melt and quench of 2 cells with the learned potential PET-MAD, 64 runs (163 atoms): 3,358 to 9,322 s each on 4 vCPUs (AMD EPYC).", "r²SCAN relaxation in VASP, 128 runs (163 atoms): 1,114 to 22,033 s each on 16 vCPUs (AMD EPYC, Intel Xeon).", "HSE06 single point in VASP, 4 runs (163 atoms): 1,211 to 2,397 s each on 16 vCPUs (AMD EPYC, Intel Xeon)."]}